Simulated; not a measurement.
{"step": "Al(CH3CH(CH2)CH3)3Br* + TiBr3* → Al(CH3CH(CH2)CH3)2Br* + Ti(CH3CH(CH2)CH3)Br3*", "abbreviations": {"CH3CH(CH2)CH3": "isobutyl, C4H9"}, "face": "Al₃Ti(110)", "about": "Part of a network of reactions for the thermal atomic layer deposition of Al3Ti on itself. The slab was cut from the crystal at rev-vdW-DF2's lattice (a = 3.833, c = 8.610 Å), and is 8.1 Å thick, with its lowest 57% of atoms held and Al outermost. In rev-vdW-DF2 it had the lowest surface energy of 23 endings of 9 low-index faces that aren't polar, each in its smallest cell, at chemical potentials midway between those of the film's equilibria with its two neighbouring solids. In rev-vdW-DF2's tests of this slab with Cl, CO and an adatom, a finer k-mesh than the energies' moved an energy of adsorption by up to 0.03 eV (1.9%), a wider cell (where the site was the same) by 0.007 eV (0.5%), and more held layers by 0.07 eV (4.5%), where the percentages are of those energies' mean size.", "method": "Plane-wave PAW DFT in our DFT code. rev-vdW-DF2 made the structures and vibrations, from starts that learned potentials proposed, and r²SCAN+rVV10, optB88-vdW and RPBE are single points on those structures. optB88-vdW is close kin to rev-vdW-DF2, so their agreement shows little, and RPBE has no dispersion, so it binds large fragments too weakly. A star marks what is adsorbed. Each fragment is alone in its cell on a clean face, where a film that grows is crowded and rough. Energies are electronic, with no zero-point energy unless they say so. The slab is Al88Ti24, with its lowest 64 atoms held, in a cell of 1.87 nm² by 30 Å, with a dipole correction. Its k-mesh is 2×2 shifted for structures and 2×2 shifted for energies, which are extrapolated from a Gaussian smearing of 0.2 eV. Each energy had a search for lower electronic states. rev-vdW-DF2's also tested for a magnet, and the other methods have spin only where it found one. Wavenumbers are with the slab held still, so by the reduced mass the stretch of a bond to one of its atoms is too low, by up to about half where that atom is much the lighter. Reactants and products are each at their lowest found, and apart, from runs that aren't among those timed here. Atoms count as bonded within 1.22 times the sum of their covalent radii plus 0.1 Å, and hollows of different stacking aren't told apart.", "search": "The learned potential PET-MAD began 18 scans and 40 guesses with the bonds half made, and refined the lowest, which it also tried at 24 other places. Another learned potential climbed from 32 copies of the lowest tops. DFT tried 4 of the lowest paths, and a lower one may exist. Moves between sites and conformers are taken to be faster than the step. One calculator jumped between all these structures, which is the likely cause of any warning on its trajectory's energy.", "known_errors": ["Against 15 barriers of small molecules on Ru, Rh, Ir and NiAl, derived from measurements (three are those of functionals that match molecular beams, one of them RPBE), the mean absolute error was 0.41 eV (46% of the mean size) in rev-vdW-DF2, 0.50 (55%) in r²SCAN+rVV10, 0.35 (39%) in optB88-vdW and 0.16 (18%) in RPBE. On average rev-vdW-DF2 put the 7 from the gas 0.56 eV (77%) too low, the 5 splittings on the surface 0.29 eV (31%) too low and the 3 recombinations 0.28 eV (22%) too high. In rev-vdW-DF2, 29 differences between them of over 0.2 eV (0.87 on average) were 58% off, and 86% had the right sign. So rev-vdW-DF2 missed our pass mark (0.2 eV and 25%, with differences under 50% off and 85% right in sign). RPBE met it. Trends between faces are barely tested. No measured case had a halogen, a precursor or a large ligand, or was on Mo or a silicide.", "In all 26 whole reactions that were checked against tabulated enthalpies (of metal halides, carbonyls and RuO₄), all four methods put the way from the gaseous precursor to the film too far uphill, by a mean 1.6 to 1.9 eV a molecule (47% to 57% of the mean size). Their spread doesn't show this error, and how it's shared among the steps is unknown.", "A random 162 steps were searched again on PET-MAD alone, about three times as hard and from another seed. In rev-vdW-DF2 its top was over 0.1 eV lower (about 14% of a typical barrier) in 24, and that much higher in 11. Only 10 of the lower ones were converged saddles that lead to the products, and those were at most 0.5 eV lower.", "As a test of the program alone, VASP made r²SCAN+rVV10 single points on the same structures for 1099 steps of smaller fragments without spin. Its barriers differed from our DFT code's by a mean 0.004 eV (0.6% of their mean size), and by at most 0.03."], "outcome": "The top is a saddle that was converged on DFT's forces, with a negative curvature along its mode. DFT relaxations from its two sides gave the structures before and after it. Those could stop at 0.05 eV/Å, so either may be a shelf and no true minimum.", "top_above_the_reactants_eV": {"rev-vdW-DF2": 0.61, "r²SCAN+rVV10": 0.7, "optB88-vdW": 0.6, "RPBE": 0.91, "range": "0.31 eV, 44% of their mean size (0.10 eV without RPBE)"}, "reaction_energy_eV": {"rev-vdW-DF2": -0.44, "r²SCAN+rVV10": -0.46, "optB88-vdW": -0.25, "RPBE": 0.02, "range": "0.48 eV, 164% of their mean size (0.21 eV without RPBE)", "signs": "too near zero to tell"}, "rates": {"about": "By transition-state theory, at kT/h over the highest in free energy of the top and the two sides, with no tunnelling, diffusion or count of equivalent paths. Where two fragments meet, a constant is per site, and is to be multiplied by both coverages. The adsorbate's atoms vibrate harmonically on a rigid slab, with imaginary modes and those under 50 cm⁻¹ raised to that, which understates the entropy of what is loosely bound.", "°C": [200, 300, 400], "forward": {"rev-vdW-DF2_zero_point_change_to_the_top_eV": 0.03, "rev-vdW-DF2_prefactor_over_the_top_at_300_°C_per_s": "9.2e+11", "log10_rate_constant_per_s": {"rev-vdW-DF2": [5.1, 6.3, 7.2], "r²SCAN+rVV10": [4.2, 5.6, 6.5], "optB88-vdW": [5.3, 6.4, 7.3], "RPBE": [2.0, 3.7, 4.9], "range": [3.3, 2.7, 2.4], "range_without_RPBE": [1.1, 0.8, 0.8]}}, "backward": {"rev-vdW-DF2_zero_point_change_to_the_top_eV": 0.0, "rev-vdW-DF2_prefactor_over_the_top_at_300_°C_per_s": "1.3e+13", "log10_rate_constant_per_s": {"rev-vdW-DF2": [1.9, 3.8, 5.2], "r²SCAN+rVV10": [0.7, 2.9, 4.5], "optB88-vdW": [4.1, 5.7, 6.8], "RPBE": [3.6, 5.3, 6.5], "range": [3.4, 2.8, 2.3], "range_without_RPBE": [3.4, 2.8, 2.3]}}}, "in_rev-vdW-DF2": {"apart": {"Al(CH3CH(CH2)CH3)3Br*": "Br to 1 Al", "TiBr3*": "Ti to 4 Al and 1 Ti; Br to 1 Al (×3)", "Al(CH3CH(CH2)CH3)2Br*": "Al to 3 Al and 1 Ti; Br to 1 Al; C to 1 Al", "Ti(CH3CH(CH2)CH3)Br3*": "Ti to 4 Al and 1 Ti; Br to 1 Al (×3); C to 1 Al"}, "along_the_path": {"before": {"eV_against_the_top_on_the_structures_mesh": -0.02, "parting_Al1–C3_Å": 2.54, "forming_C3–Ti42_Å": 3.78, "bonded": "Br to 1 Al (×4); C to 1 Al; Ti to 4 Al and 1 Ti"}, "top": {"eV_against_the_top_on_the_structures_mesh": 0.0, "parting_Al1–C3_Å": 3.15, "forming_C3–Ti42_Å": 3.44, "bonded": "Br to 1 Al (×4); C to 1 Al; Ti to 4 Al and 1 Ti"}, "after": {"eV_against_the_top_on_the_structures_mesh": -0.29, "parting_Al1–C3_Å": 4.81, "forming_C3–Ti42_Å": 2.48, "bonded": "C to 1 Al; Ti to 4 Al and 1 Ti; Br to 1 Al (×3)"}}, "at_the_top": {"bonds_to_the_slab_Å": {"Br2–Al(s)": [2.88], "C3–Al(s)": [2.12], "Ti42–Ti(s)": [2.68], "Ti42–Al(s)": [2.87, 2.94, 2.98, 3.04], "Br43–Al(s)": [2.73], "Br44–Al(s)": [2.59], "Br45–Al(s)": [2.52]}, "own_bonds_Å": {"Al1–Br2": 2.37, "C3–C6": 1.55, "C6–C8": 1.53, "C6–C12": 1.53, "Al1–C16": 1.97, "C16–C19": 1.54, "C19–C21": 1.53, "C19–C25": 1.53, "Al1–C29": 1.96, "C29–C32": 1.54, "C32–C34": 1.53, "C32–C38": 1.53, "Ti42–Br43": 2.49, "Ti42–Br44": 2.56, "Ti42–Br45": 2.62}, "bader_charge_e": -1.78, "bader_charges_e": {"Al1": 2.16, "Br2": -0.8, "C3": -0.61, "C6": 0.07, "C8": 0.03, "C12": 0.0, "C16": -0.7, "C19": 0.08, "C21": 0.01, "C25": 0.02, "C29": -0.7, "C32": 0.09, "C34": 0.03, "C38": 0.03, "Ti42": 1.08, "Br43": -0.65, "Br44": -0.69, "Br45": -0.71}, "work_function_eV": {"clean": 4.31, "with_it": 4.17}, "d_band_centre_of_the_bonded_atoms_when_clean_eV": 1.23, "moment_of_the_cell_μB": 0.3, "largest_move_of_a_slab_atom_Å": 0.35, "wavenumbers_cm-1": "25i 30 32 38 43 48 53 54 57 60 63 70 78 80 85 88 89 98 99 108 113 116 118 125 130 150 153 186 198 205 212 236 244 248 255 258 271 274 292 310 335 351 362 374 382 400 412 427 524 563 588 634 642 680 798 801 820 893 898 898 919 928 934 937 939 941 943 991 995 1010 1049 1063 1094 1142 1144 1152 1155 1157 1164 1183 1184 1285 1290 1299 1309 1310 1311 1345 1345 1349 1362 1364 1367 1378 1382 1384 1424 1426 1429 1434 1435 1440 1444 1446 1449 1452 1455 1458 2783 2791 2851 2867 2882 2896 2911 2914 2917 2928 2928 2933 2934 2938 2972 2973 2975 2976 2979 2990 2990 2995 2995 2996 2999 3017 3021", "structure_Å": "Al1 0.00 0.00 4.03; Br2 -1.74 1.00 2.78; C3 2.38 1.24 2.38; H4 1.59 0.46 2.26; H5 1.96 2.06 2.99; C6 3.67 0.66 3.02; H7 4.54 1.01 2.42; C8 3.90 1.16 4.45; H9 3.11 0.79 5.12; H10 3.89 2.26 4.50; H11 4.87 0.81 4.83; C12 3.70 -0.87 3.01; H13 3.45 -1.29 2.03; H14 4.70 -1.25 3.30; H15 2.97 -1.27 3.74; C16 0.28 -1.91 3.65; H17 0.90 -2.06 2.75; H18 0.88 -2.31 4.49; C19 -1.02 -2.73 3.53; H20 -1.57 -2.38 2.63; C21 -0.71 -4.22 3.33; H22 -1.63 -4.81 3.20; H23 -0.07 -4.38 2.44; H24 -0.17 -4.63 4.20; C25 -1.94 -2.54 4.74; H26 -2.85 -3.15 4.65; H27 -2.26 -1.49 4.85; H28 -1.43 -2.84 5.67; C29 0.12 0.82 5.81; H30 1.06 0.52 6.32; H31 -0.66 0.21 6.31; C32 -0.16 2.31 6.06; H33 -0.86 2.68 5.28; C34 1.12 3.14 5.98; H35 1.63 3.02 5.02; H36 0.90 4.21 6.11; H37 1.82 2.84 6.77; C38 -0.84 2.52 7.42; H39 -1.05 3.59 7.60; H40 -1.80 1.97 7.48; H41 -0.20 2.16 8.23; Ti42 2.72 4.54 1.47; Br43 4.94 4.10 2.51; Br44 0.40 4.25 2.52; Br45 2.75 6.93 2.55; Al(s) -2.24 0.19 0.06; Al(s) 2.51 1.73 0.33; Ti(s) 2.78 4.39 -1.20; Al(s) 5.24 5.20 0.03; Al(s) 0.35 3.54 0.04; Al(s) 3.09 7.00 0.06"}}, "notes": ["Whatever has over nine atoms other than H is in a wider cell than the rest. Each energy is taken against its own cell's clean slab."], "doubts": ["Some of these results are doubtful; see the notes after them."], "notes_on_the_results": {"doubts": ["TiBr3* has a moment in r²SCAN+rVV10 that differs from rev-vdW-DF2's by over 2 μB, so that energy may include the slab's own magnetism.", "TiBr3* had the program's warning on its electronic state: unconfirmed state.", "The top has a moment in r²SCAN+rVV10 that differs from rev-vdW-DF2's by over 2 μB, so that energy may include the slab's own magnetism."]}, "run_times": ["a search for a fragment's poses with the learned potential PET-MAD (153 atoms): 748 s on 16 vCPUs (AMD EPYC).", "a search for a step's saddles with the learned potential PET-MAD (157 atoms): 3,524 s on 16 vCPUs (AMD EPYC).", "rev-vdW-DF2 search for a saddle and its ends in our DFT code, with the learned potential PET-MAD choosing the steps, 2 runs (157 atoms): 983 to 8,258 s each on 16 vCPUs (AMD EPYC).", "rev-vdW-DF2 relaxation of a slab in our DFT code (112 atoms): 39 s on 16 vCPUs (AMD EPYC).", "rev-vdW-DF2 single point on a slab in our DFT code, with a search for lower electronic states, 3 runs (112 to 157 atoms): 28 to 323 s each on 16 vCPUs (AMD EPYC).", "r²SCAN+rVV10 single point on a slab in our DFT code, with a search for lower electronic states, 2 runs (112 to 157 atoms): 76 to 1,376 s each on 16 vCPUs (AMD EPYC).", "optB88-vdW single point on a slab in our DFT code, with a search for lower electronic states, 2 runs (112 to 157 atoms): 32 to 291 s each on 16 vCPUs (AMD EPYC).", "RPBE single point on a slab in our DFT code, with a search for lower electronic states, 2 runs (112 to 157 atoms): 31 to 154 s each on 16 vCPUs (AMD EPYC).", "searches for saddles and their ends with a learned potential, and not DFT (157 atoms): 36 s on one shared H100.", "rev-vdW-DF2 force constants of an adsorbate by finite differences in our DFT code, 8 runs (157 atoms): 1,428 to 2,423 s each on 16 vCPUs (AMD EPYC)."]}